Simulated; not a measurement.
{"property": "capture of carriers at a defect's level", "host": "silicon", "formula": "Si", "space_group": "Fd-3m", "defect": "Ga on a site of Si next to an interstitial Cr", "symbol": "Ga_Si–Cr_i", "level": "(+1/0)", "series": ["Capture at the levels of Ga_Si–Cr_i in silicon", "Capture at the (+1/0) level of Ga_Si in silicon, alone and with a neighbouring defect", "Capture at the (+1/0) level of Cr_i in silicon, alone and with a neighbouring defect"], "method": "Every value is calculated by DFT, and not measured, in our plane-wave PAW DFT code. Each is under its method's name: the screened hybrid HSE06; DD-r²SCAN, which is r²SCAN with a share of 1/ε∞ = 0.089 of unscreened exact exchange; the middle-range hybrid HISS; or plain r²SCAN, whose gap is too narrow. The cell has 216 sites, on r²SCAN's lattice, with a shifted 2×2×2 k-mesh and smooth cutoffs centred on 390 eV (HSE06 and HISS) and 480 eV (DD-r²SCAN and r²SCAN). Each charge's start came from a search of many sites, shapes and spins in r²SCAN and HSE06, on an earlier build. HSE06 relaxed those starts. To find two states that a downhill path joins, one charge's structure is then given the other charge and relaxed. Each method relaxed both states at those spins, and followed each along the line through the minima, with closed shells kept unpolarised. Lower electronic states were searched for at both minima's structures, and not at the other points. The points take a looser SCF tolerance than the default, which moved a test's energy by under 0.2 meV. Where the carrier leaves its orbital on the defect, the difference of the two curves is extended as a straight line. Levels have Kumagai and Oba's correction (Phys. Rev. B 89, 195205), and count from that method's own band edges. Cross-sections follow Alkauskas, Yan and Van de Walle (Phys. Rev. B 90, 075202), on each method's anharmonic curves. All take HSE06's electron–phonon coupling with the bands within 26 meV of the edge, uncorrected for the cell's charge, and a point charge's Sommerfeld factor at HSE06's harmonic mean mass. That analysis is by our own code. There is no spin–orbit coupling, dispersion term, vibrational entropy or narrowing of the gap by vibrations.", "lab_check": {"result": "This kind missed most of the marks that were set before it was compared with measurements. Only its levels passed. The figures are HSE06's, mostly for Si, Ge and GaN, and no gate oxide or silicon nitride was checked.", "levels": "Passed in HSE06 and DD-r²SCAN, and missed in the other two. 55 of 57 were found, and missed by 0.13 eV on average (10% of the gap), and by up to 0.67. DD-r²SCAN's missed by 0.13, HISS's by 0.18 and r²SCAN's by 0.28. Differences within a host missed by 0.14 eV, which is 90% of their mean size, though those over 0.2 eV had the right sign in 93% of pairs. The only three in oxides (Ga₂O₃ and ZnO) were all about 0.4 eV too shallow (34 to 71% of their depth). HSE06's gaps of GaN and AlN are 8% too narrow, and the other hybrids' 5 to 16% too wide. Oxides' gaps may be further off.", "relaxation_energies": "Missed. 20 were too large by 0.17 eV on average (53% of the measured mean), as an offset and not a factor, and the other hybrids' were larger still. In GaN about 0.07 eV of that comes from how the measured ones are defined. Changes within a host were good to 28%, and those over 0.1 eV had the right sign in 96% of pairs. Ten phonon energies were 37% too low, largely as they leave out the ions beyond the cell.", "light": "Missed. All 16 energies were too low, by 0.45 eV on average (17%; DD-r²SCAN's missed by 12% and HISS's by 11%) and by up to 1.3 in ZnO, though changes over 0.2 eV within a host all had the right sign. Ten widths in GaN were within 11% on average, but their order was unreliable.", "cross_sections": "Missed badly. 30 of 44 got a value. The 16 that release under three times their relaxation energy were off by a median factor of 10, and by up to 10⁵. The other 14 were off by a median factor of about 6,000, and by up to 10¹⁰ or more, nearly all too low, as were all 7 at attractive centres.", "barriers": "Missed. The cross-sections' own had a value for only 11, which missed by 0.02 eV on average, or as much as their size. Of the 16 classical barriers on the curves, 8 were under 0.1 eV, and the rest were 0.12 to 2.3 eV. So a high barrier or a small cross-section here doesn't show that the real capture is slow."}, "known_error": "A random sample, of 69 levels of 25 defects, was repeated in HSE06 in a cell about twice as large, at one k-point. In gaps over 2 eV the levels moved by 0.3% of the gap on average, the relaxation energies by 1.5% of their mean and the barriers by 5% of theirs. In narrower gaps those were 1.3%, 7% and 27%, the last mostly in a few cases. Cross-sections typically moved under twofold, but at worst by over 10⁵ (in Ge). By the later, fuller set of those repeats, about one in nine distances between the minima, and one in seven Huang–Rhys factors, moved by 10% or more. Searching 26 crossings in all coordinates changed their barriers by about 20% of their mean, and lowered 5 by over 0.1 eV. In a small cell, VASP's HSE06 repeated 172 sums of the two relaxation energies to 0.3% of their mean in the wider gaps, and to 0.5% in the narrower. In one more it ended in another electronic state, and was 55% higher. A barrier that rests on an extended curve is rough. Searching 61 defects again, with three times the random moves, found a lower state at 7 of their 183 stable charges (4%).", "definitions": "Q is the mass-weighted distance along the straight line from the higher charge's minimum (x = 0) to the lower's (x = 1). A charge's relaxation energy is its energy at the other's structure above its own minimum. Its phonon energy is from the cell's curvature along Q about that minimum, and its Huang–Rhys factor counts the phonons in its relaxation. A barrier on the curves is the least classical energy at which the two states meet, with the carrier at its band's edge. Tunnelling or a crossing off the line can make a real activation energy far lower, and a repulsive centre's field adds to it. Marcus's is (released − λ)²/4λ, for the mean relaxation energy λ, where the two are within twofold. A capture is inverted if it releases more than the final charge's relaxation energy. Light's energies are vertical ones, between the level and that band's edge. They're given where they lie in the gap and both charges keep the carrier on the defect, and don't show that it glows. A width is at half height, for a Gaussian. It takes one vibration along the line for all those in the cell, and so is narrower than they would give wherever soft and stiff ones both take part. A cross-section is for direct capture by many phonons alone, into one final structure, and is the coefficient over √(3kT/m), with the density-of-states mass. It leaves out capture through excited or hydrogen-like states, other vibrations, Auger capture and light, so a real one can be far larger. The carrier is taken to be in its band, though many oxides trap holes by themselves. A host's atom between the sites, with an empty site beside it, has sometimes just swung aside by about 1 Å, with its bonds whole. A small v is a vacancy.", "notes_with_values_in_HSE06_unless_they_name_another_method": ["Some of these results are doubtful; see the notes after them."], "band_gap_eV": {"HSE06": 1.14, "DD-r²SCAN": 1.15, "HISS": 1.42, "r²SCAN": 0.77}, "level_above_valence_band_eV": {"HSE06": 0.27, "DD-r²SCAN": 0.25, "HISS": 0.38, "r²SCAN": 0.11}, "distance_between_the_minima_u½Å": {"HSE06": 1.22, "DD-r²SCAN": 1.13, "HISS": 1.21, "r²SCAN": 1.01}, "longest_move_of_an_atom_Å": {"HSE06": 0.08, "DD-r²SCAN": 0.07, "HISS": 0.08, "r²SCAN": 0.06}, "states": [{"charge": 1, "net_spin_μB": 4, "structure_in_HSE06": "One Cr lies between the sites, with 1 Ga at 2.47 Å and 9 Si at 2.52 to 2.83 Å. One Ga lies on a 4-fold site of Si, with 4 Si at 2.33 to 2.53 Å and 1 Cr at 2.47 Å. Those two atoms are 2.47 Å apart.", "relaxation_energy_eV": {"HSE06": 0.07, "DD-r²SCAN": 0.06, "HISS": 0.07, "r²SCAN": 0.05}, "phonon_energy_meV": {"HSE06": 20, "DD-r²SCAN": 20, "HISS": 20, "r²SCAN": 20}, "Huang_Rhys_factor": {"HSE06": 3.4, "DD-r²SCAN": 2.9, "HISS": 3.4, "r²SCAN": 2.4}}, {"charge": 0, "net_spin_μB": 5, "structure_in_HSE06": "One Cr lies between the sites, with 9 Si at 2.50 to 2.76 Å and 1 Ga at 2.51 Å. One Ga lies on a 4-fold site of Si, with 4 Si at 2.33 to 2.47 Å and 1 Cr at 2.51 Å. Those two atoms are 2.51 Å apart.", "relaxation_energy_eV": {"HSE06": 0.07, "DD-r²SCAN": 0.07, "HISS": 0.08, "r²SCAN": 0.06}, "phonon_energy_meV": {"HSE06": 21, "DD-r²SCAN": 21, "HISS": 21, "r²SCAN": 21}, "Huang_Rhys_factor": {"HSE06": 3.6, "DD-r²SCAN": 3.2, "HISS": 3.7, "r²SCAN": 2.6}}], "electron_capture": {"reaction": "Ga_Si–Cr_i(+1) + e⁻ → Ga_Si–Cr_i(0)", "centre": "attractive", "energy_released_eV": {"HSE06": 0.87, "DD-r²SCAN": 0.9, "HISS": 1.04, "r²SCAN": 0.66}, "barrier_rests_on_an_extended_curve_in": "DD-r²SCAN and r²SCAN", "barrier_on_the_curves_eV": {"HSE06": "over 2.5", "DD-r²SCAN": "over 2.5", "HISS": "over 2.5", "r²SCAN": 1.86}, "Marcus's_barrier_eV": {"HSE06": 2.26, "DD-r²SCAN": "over 2.5", "HISS": "over 2.5", "r²SCAN": 1.78}, "emitted_light_eV": {"HSE06": 0.8, "DD-r²SCAN": 0.84, "HISS": 0.96, "r²SCAN": 0.61}, "its_width_at_0_K_eV": {"HSE06": 0.09, "DD-r²SCAN": 0.09, "HISS": 0.1, "r²SCAN": 0.08}, "absorbed_light_that_frees_the_carrier_eV": {"HSE06": 0.94, "DD-r²SCAN": 0.96, "HISS": 1.11, "r²SCAN": 0.71}, "doubts_on_the_cross_section": "In HSE06 the capture releases over three times its relaxation energy, where one vibration gives far too little, and other routes usually take over. An attractive centre often captures much faster through its hydrogen-like states.", "direct_multiphonon_cross_section_at_300_K_cm²": {"HSE06": "under 1e-24", "DD-r²SCAN": "under 1e-24", "HISS": "under 1e-24", "r²SCAN": "under 1e-24"}, "in_HSE06": {"coupling_eV_per_u½Å": 0.0083, "coupling_taken_at": "Ga_Si–Cr_i(+1)", "Sommerfeld_factor_at_300_K": 7.4}}, "hole_capture": {"reaction": "Ga_Si–Cr_i(0) + h⁺ → Ga_Si–Cr_i(+1)", "centre": "neutral", "energy_released_eV": {"HSE06": 0.27, "DD-r²SCAN": 0.25, "HISS": 0.38, "r²SCAN": 0.11}, "barrier_rests_on_an_extended_curve_in": "HSE06, DD-r²SCAN, HISS and r²SCAN", "barrier_on_the_curves_eV": {"HSE06": 0.15, "DD-r²SCAN": 0.14, "HISS": 0.35, "r²SCAN": 0.02}, "Marcus's_barrier_eV": {"HSE06": 0.13, "DD-r²SCAN": 0.13, "HISS": 0.32, "r²SCAN": 0.02}, "emitted_light_eV": {"HSE06": 0.2, "DD-r²SCAN": 0.19, "HISS": 0.31, "r²SCAN": 0.06}, "absorbed_light_that_frees_the_carrier_eV": {"HSE06": 0.34, "DD-r²SCAN": 0.31, "HISS": 0.46, "r²SCAN": 0.17}, "doubts_on_the_cross_section": "In HSE06 the capture releases over three times its relaxation energy, where one vibration gives far too little, and other routes usually take over.", "direct_multiphonon_cross_section_at_300_K_cm²": {"HSE06": 2.1e-16, "DD-r²SCAN": 2.5e-16, "HISS": 2e-18, "r²SCAN": 4.1e-15}, "its_range_among_the_hybrids_in_decades": 2.1, "in_HSE06": {"coupling_eV_per_u½Å": 0.013, "coupling_taken_at": "Ga_Si–Cr_i(+1)", "Sommerfeld_factor_at_300_K": 1.0, "coefficient_at_300_K_cm³_per_s": 3.2e-09, "cross_section_cm²": {"150 K": 4.4e-17, "450 K": 4.9e-16}, "its_activation_energy_near_300_K_eV": 0.06}}, "agreement_between_methods": {"the_level_lies": {"in the gap's lower half": "HSE06, DD-r²SCAN, HISS and r²SCAN"}, "the_lower_barrier_on_the_curves_is": {"the hole's": "HSE06, DD-r²SCAN, HISS and r²SCAN"}, "the_electron's_capture_is": {"inverted": "HSE06, DD-r²SCAN, HISS and r²SCAN"}, "the_hole's_capture_is": {"inverted": "HSE06, DD-r²SCAN, HISS and r²SCAN"}, "range_of_λ_among_the_hybrids_as_percent_of_its_mean": 15}, "atoms_in_HSE06": {"orbital_that_takes_the_carrier": "By Löwdin's projections at x = 0.5 and one k-point, which can make like atoms differ, it has 41% on Cr1 (mostly d), 10% on Ga1 (mostly p) and 5% on Si5 (mostly p), and 7% on the half of the atoms that is furthest from the defect.", "bonds_and_near_distances_that_change_most_Å_from_+1_to_0": ["Si6–Cr1 2.663 → 2.735", "Si5–Cr1 2.665 → 2.735", "Si6–Ga1 2.533 → 2.465", "Si10–Cr1 2.825 → 2.758", "Si5–Ga1 2.531 → 2.465", "Si7–Cr1 2.537 → 2.496"], "columns": "atom | place at x = 0, in Å from the defect's middle | move to x = 1, in Å | moments at x = 0 and 1, in μB", "nearest_atoms": ["Ga1 | 0.69 0.69 -0.75 | 0.01 0.01 0.07 | 0.00 0.08", "Cr1 | -0.69 -0.69 0.75 | -0.05 -0.05 0.02 | 3.43 3.73", "Si1 | 2.07 2.07 -2.03 | -0.02 -0.02 0.01 | -0.01 0.00", "Si2 | -0.79 -0.80 -2.01 | 0.01 0.01 0.04 | 0.06 0.07", "Si3 | 0.66 -2.19 2.26 | 0.02 0.00 -0.04 | 0.08 0.11", "Si4 | -2.19 0.66 2.26 | 0.00 0.02 -0.04 | 0.08 0.11", "Si5 | -0.80 1.97 0.85 | 0.01 0.02 -0.04 | 0.02 0.07", "Si6 | 1.97 -0.80 0.85 | 0.03 0.01 -0.04 | 0.02 0.07", "Si7 | -2.19 -2.19 -0.65 | -0.01 -0.01 0.01 | 0.07 0.11", "Si8 | -3.49 -0.77 0.79 | -0.01 0.00 0.00 | 0.04 0.07", "Si9 | -0.77 -3.49 0.79 | 0.00 -0.01 0.00 | 0.04 0.07", "Si10 | -0.76 -0.76 3.57 | 0.00 0.00 -0.04 | 0.05 0.07"]}, "curves_in_HSE06": {"columns": "x | Q in u½Å | the cell's energy in eV above its own minimum, of Ga_Si–Cr_i(+1) | of Ga_Si–Cr_i(0). Brackets mark a point that the curve leaves out, as one charge's electrons are changing their state there or before it, and a dash one that wasn't obtained.", "points": ["-5.91 | -7.21 | 2.591 | 3.375", "-4.35 | -5.32 | 1.402 | 2.069", "-2.88 | -3.52 | 0.606 | 1.102", "-1.41 | -1.72 | 0.143 | 0.430", "0.00 | 0.00 | 0.000 | 0.075", "0.25 | 0.31 | 0.004 | 0.042", "0.50 | 0.61 | 0.017 | 0.019", "0.75 | 0.92 | 0.039 | 0.005", "1.00 | 1.22 | (0.067) | 0.000", "2.36 | 2.88 | (0.242) | 0.142", "3.79 | 4.63 | – | 0.603", "5.25 | 6.40 | – | 1.399", "6.79 | 8.29 | – | 2.591"]}, "host_crystal": {"primitive_cell_Å": ["0.0000 2.7221 -2.7221", "-2.7221 -2.7221 0.0000", "0.0000 2.7221 2.7221"], "supercell_matrix": [[-3, -6, -3], [-3, 0, 3], [-3, 0, -3]], "nearest_image_Å": 16.3, "means_over_directions_in_HSE06": {"optical_permittivity": 11.22, "static_permittivity": 11.2}, "masses_of_one_band_and_valley_in_HSE06": {"electron": {"density_of_states": 0.32, "harmonic_mean": 0.26}, "hole": {"density_of_states": 0.57, "harmonic_mean": 0.22}}}, "notes_on_the_results": {"notes_with_values_in_HSE06_unless_they_name_another_method": ["In HSE06, DD-r²SCAN and HISS the carrier changes its orbital on the defect between the minima. The curves keep to one orbital, so barriers beyond that change are less sure."]}, "run_times": ["HSE06 relaxation and search for lower electronic states in our DFT code, 3 runs (217 atoms): 62 to 216 s each on one H100.", "HSE06 in our DFT code: both charges' relaxations, the points of both curves, and the searches for lower electronic states (217 atoms): 759 s on one H100.", "HSE06 relaxation of the perfect supercell, and band edges in the primitive cell, in our DFT code (216 atoms): 16 s on one H200.", "HSE06 electron–phonon couplings with the band edges in our DFT code (217 atoms): 574 s on one H100.", "DD-r²SCAN in our DFT code: both charges' relaxations, the points of both curves, and the searches for lower electronic states (217 atoms): 1,139 s on one H100.", "DD-r²SCAN relaxation of the perfect supercell, and band edges in the primitive cell, in our DFT code (216 atoms): 21 s on one H100.", "HISS in our DFT code: both charges' relaxations, the points of both curves, and the searches for lower electronic states (217 atoms): 763 s on one H100.", "HISS relaxation of the perfect supercell, and band edges in the primitive cell, in our DFT code (216 atoms): 29 s on one H200.", "r²SCAN in our DFT code: both charges' relaxations, the points of both curves, and the searches for lower electronic states (217 atoms): 5,148 s on 32 vCPUs (Intel Xeon 6975P-C).", "r²SCAN relaxation of the perfect supercell, and band edges in the primitive cell, in our DFT code (216 atoms): 62 s on 32 vCPUs (AMD EPYC)."]}